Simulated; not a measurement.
{"formula": "Cs2NaAs7", "space_group": "P2_1/c", "property": "Bader charges", "method": {"name": "r²SCAN+rVV10, with Bader's analysis of the density", "program": "our DFT code", "known_error": "In our tests on over 100 crystals, our DFT code's and VASP's mean charges of an element differed by 0.01 e in the median, and by about 0.3 e at most, in perchlorates, where our DFT code's match a calculation with all the electrons."}, "notes": ["Sites are numbered by element in the order of the structure's list, and are given only where an element's atoms differ by 0.05 e or more.", "A Bader charge is not an oxidation state: in a salt it's usually smaller, and in an alloy it also counts how the atoms share the space.", "Our own script averages the atoms' charges, and gives any maximum of the density on a bond between two like atoms of a non-metal or metalloid to those atoms.", "The remaining notes are on the crystal's structure and ground state.", "The gap in r²SCAN+rVV10 is typically 20 to 30% too narrow, by our tests."], "values": {"mean_charges_e": {"Cs": 0.77, "Na": 0.83, "As": -0.34}, "charges_of_unlike_sites_e": {"As1": -0.47, "As2": -0.19, "As3": -0.24, "As4": -0.5, "As5": -0.25, "As6": -0.49, "As7": -0.23}, "mean_basin_volumes_Å3": {"Cs": 40.4, "Na": 10.8, "As": 33.2}}, "structure": {"cell": {"a": 11.72, "b": 10.852, "c": 10.196, "beta": 89.92}, "sites": [["Cs", "4e", 0.0119, 0.2014, 0.0374], ["Cs", "4e", 0.2626, 0.495, 0.1489], ["Na", "4e", 0.4645, 0.697, 0.5573], ["As", "4e", 0.0934, -0.0013, 0.3226], ["As", "4e", 0.2109, 0.6551, 0.7159], ["As", "4e", 0.2191, 0.1677, 0.3119], ["As", "4e", 0.2565, 0.5478, 0.5124], ["As", "4e", 0.3289, 0.1359, 0.1006], ["As", "4e", 0.3887, 0.6376, 0.8338], ["As", "4e", 0.4165, 0.0765, 0.3136]], "relaxed_in": "r²SCAN+rVV10", "starting_structure": "a measured one from the Crystallography Open Database"}, "ground_state": {"method": "r²SCAN+rVV10", "program": "our DFT code", "energy_above_hull_meV_per_atom": 0, "magnetic_order": "none"}, "run_times": {"this_property": ["Our DFT code, r²SCAN+rVV10 single point with Bader charges (40 atoms, 36 k-points): 73 s on 16 vCPUs (AMD EPYC)."]}}